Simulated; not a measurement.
{"formula": "Ti3CoNi2", "space_group": "P-3m1", "property": "orbital make-up of the electronic states", "method": {"name": "r²SCAN, with Löwdin's projections of the states", "program": "our DFT code", "known_error": "In our tests on 61 crystals, our DFT code and VASP agreed within 0.05 eV on a centre and 1 point on a share nine times in ten, but another choice of orbitals often changes a share by 10 to 60% of itself, and typically moves a centre by 0.1 eV, or by 0.3 for an early metal's d and 0.7 for a metal's p."}, "notes": ["Our DFT code projects the states on free atoms' orbitals, made orthogonal by Löwdin's method, and our own script averages over energy, so counts and shares are approximate.", "A shell's centre is the mean energy of the middle 80% of its filled states, over all its element's atoms, and its marks are the means around their 10% and 90% points. Its count includes its share of the bonds, so a formally empty shell has one too.", "Energies are from the Fermi level, and states are counted down to −12 eV, or −17 for Ti 3d. A shell may have gaps between its marks, so its centre is a mean and needn't be a level. Weight in a distant band can pull a mark far out, and the centre too.", "Densities of states are of both spins, and are converged to about 5%, except beside narrow peaks and in dips. Those at the Fermi level are averaged over about 0.1 eV, so beside a steep edge they take in its tail.", "The rest of the states lies in shells that aren't named, such as most elements' outer s, or in no orbital, as between the atoms. Most metals' empty p shells aren't projected on, so their neighbours' counts and shares take in part of that weight.", "The remaining notes are on the crystal's structure and ground state.", "r²SCAN puts the magnetic metals Cr, Fe and Co too low in energy beside many of their compounds, so one that has been made can seem unstable, most of all where that element is among its competing phases.", "r²SCAN can give a metal moments that are too large, or that the real one lacks, and can choose the wrong order."], "structure": {"cell": {"a": 4.237, "c": 10.372}, "sites": [["Ti", "2c", 0, 0, 0.2484], ["Ti", "2d", "1/3", "2/3", 0.0849], ["Ti", "2d", "1/3", "2/3", 0.5872], ["Co", "2d", "1/3", "2/3", 0.8353], ["Ni", "1a", 0, 0, 0], ["Ni", "1b", 0, 0, 0.5], ["Ni", "2d", "1/3", "2/3", 0.3394]], "relaxed_in": "r²SCAN", "starting_structure": "a calculated one from the Alexandria database"}, "values": {"filled_shells": {"Ti 3d": {"electrons_per_atom": 3.0, "centre_eV": -2.18, "lower_mark_eV": -4.2, "upper_mark_eV": -0.3}, "Co 3d": {"electrons_per_atom": 7.8, "centre_eV": -2.64, "lower_mark_eV": -3.9, "upper_mark_eV": -1.4}, "Ni 3d": {"electrons_per_atom": 8.8, "centre_eV": -2.59, "lower_mark_eV": -3.7, "upper_mark_eV": -1.3}}, "states_at_the_fermi_level_per_eV_per_atom": 1.01, "mean_states_per_eV_per_atom_in_ranges_from_the_fermi_level": {"−1.5 to 0 eV": 0.72, "−0.3 to 0 eV": 0.95, "0 to 0.3 eV": 0.92, "0 to 1.5 eV": 1.25}, "shares_at_the_fermi_level_percent": {"Ti 3d": 59, "Ni 3d": 23, "Co 3d": 5, "the rest": 13}, "states_at_the_fermi_level_per_eV_per_atom_of_its_element": {"Ti 3d": 1.19, "Co 3d": 0.29, "Ni 3d": 0.7}}, "ground_state": {"method": "r²SCAN", "program": "our DFT code", "energy_above_hull_meV_per_atom": 59, "magnetic_order": "ferrimagnetic"}, "notes_on_the_results": {"notes": ["Within 1.5 eV of the Fermi level the density of states, per eV and atom and averaged over about 0.1 eV, is highest (1.74) at +1.40 eV. Within 1.5 eV of the Fermi level it is lowest (0.50) at −1.30 eV."]}, "run_times": {"this_property": ["Our DFT code, r²SCAN single point with density of states (12 atoms, 400 k-points, 2,268-point k-mesh for the density of states, spin-polarised): 3.4 min on 16 vCPUs (AMD EPYC)."]}}